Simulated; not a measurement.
{"material": "amorphous Al₂Hf₂O₇ on 4H-SiC", "family": "amorphous insulators on GaN and silicon carbide", "design": {"channel": "4H-SiC", "host": "Hf", "guest": "Al", "share": 0.5, "nitrogen": 0}, "what": "one periodic stack of amorphous Al₂Hf₂O₇ and 4H-SiC(0001), with two interfaces", "formula": "Al18Hf18C120H24O75Si120", "method": "Quenched from the melt with the learned potential PET-MAD, and partly relaxed in r²SCAN with the channel's inner planes held. The barriers use this stack's line-up, HSE06 edges for the channel, and dielectric-dependent PBE0 edges for the vibrating glass. The channel is two mirrored halves, whose backs are capped with hydrogen and face each other across a gap.", "check_against_measurements": {"summary": "Barriers for holes were compared with 18 photoemission values from three groups, mostly of simple oxides on GaN. A change of insulator within one group's values was 0.63 eV off, against 1.03 eV for predicting no change, but among the metal oxides alone it was hardly better than predicting no change. Barriers for electrons failed the same check (1.6 eV off, no better than no change), and oxynitrides, the interface's own dipole and the other properties are unchecked.", "properties": {"barrier for holes": {"bar": "missed, with an error in a change of 0.63 eV, where 0.5 was allowed and predicting no change gives 1.03", "least_change_taken_as_resolved": "0.65 eV"}}, "failed": {"barrier for electrons": "an error in a change of 1.63 eV, against a bar of 0.50 and 1.60 for predicting no change"}}, "known_limit": "Against 12 measured cases on GaN and SiC, ten of this method's conduction edges were within about 0.8 eV, as often high as low. MgO's was about 3 eV too low, and that of an oxide of Al and Ti 1.5 eV too high. So a change in the barrier for electrons between insulators was no better than predicting none.", "caveats": ["By our own rule, a cell is partly crystallised if its cations' strongest Bragg peak is over half a perfect crystal's. Glassy ones have 0.15 to 0.4 of it, and some lie between.", "The hybrid's gaps of these glasses can miss those of real films by about 2 eV either way. Silica's is 9.9 eV against a measured 8.9 (Afanas'ev and Stesmans, 2000), and MgO's barriers on GaN are 2.3 eV for holes and 0.1 for electrons, against a measured 1.2 and 2.8 (Supardan and colleagues, 2019)."], "against_photoemission": "In this design's mean, the insulator's conduction edge over the channel's valence edge is within 0.1 eV of one group's measured value, and the barrier for holes is 0.73 eV above one group's measured value.", "quench_ps": 13.8, "partly_crystallised": false, "strongest_bragg_peak_of_the_cations": 0.237, "barriers_ev": {"electrons": 1.493, "holes": 2.012}, "r2scan_gap_at_one_k_point_ev": 2.592, "largest_force_left_ev_angstrom": 0.307, "structure_from_learned_potential": {"lattice_angstrom": [[9.228, 5.328, 0.0], [-9.228, 5.328, 0.0], [0.0, 0.0, 43.273]], "sites_fractional": [["Si", 0.9992, 0.5043, 0.6327], ["Si", 0.1646, 0.8337, 0.6335], ["Si", 0.9977, 0.0023, 0.6348], ["Si", 0.1703, 0.3382, 0.6313], ["Si", 0.3344, 0.6697, 0.6321], ["Si", 0.3365, 0.1704, 0.6356], ["Si", 0.4998, 0.5024, 0.6326], ["Si", 0.666, 0.8379, 0.6336], ["Si", 0.4982, 0.0025, 0.6332], ["Si", 0.667, 0.3413, 0.6361], ["Si", 0.8313, 0.6715, 0.6325], ["Si", 0.8326, 0.1668, 0.6334], ["C", 0.1665, 0.668, 0.6186], ["C", 0.3314, 0.0022, 0.6196], ["C", 0.1677, 0.1684, 0.6203], ["C", 0.3341, 0.5034, 0.6176], ["C", 0.4999, 0.8365, 0.6184], ["C", 0.5009, 0.3354, 0.6193], ["C", 0.6645, 0.6709, 0.6185], ["C", 0.8327, 0.0022, 0.6186], ["C", 0.6673, 0.1723, 0.6207], ["C", 0.8328, 0.5028, 0.6191], ["C", 0.0003, 0.8377, 0.6192], ["C", 0.9997, 0.3356, 0.6193], ["Si", 0.1665, 0.6669, 0.5749], ["Si", 0.3327, 0.0007, 0.5756], ["Si", 0.1671, 0.1666, 0.5757], ["Si", 0.3337, 0.5006, 0.5744], ["Si", 0.5002, 0.8338, 0.5749], ["Si", 0.5004, 0.3332, 0.5756], ["Si", 0.6662, 0.6676, 0.5751], ["Si", 0.8331, 1.0, 0.5751], ["Si", 0.6667, 0.168, 0.5759], ["Si", 0.8328, 0.4999, 0.5753], ["Si", 0.0001, 0.8344, 0.5754], ["Si", 0.9997, 0.3337, 0.5751], ["C", 0.1667, 0.5, 0.5607], ["C", 0.3333, 0.8333, 0.5607], ["C", 0.1667, 1.0, 0.5607], ["C", 0.3333, 0.3333, 0.5607], ["C", 0.5, 0.6667, 0.5607], ["C", 0.5, 0.1667, 0.5607], ["C", 0.6667, 0.5, 0.5607], ["C", 0.8333, 0.8333, 0.5607], ["C", 0.6667, 1.0, 0.5607], ["C", 0.8333, 0.3333, 0.5607], ["C", 0.0, 0.6667, 0.5607], ["C", 0.0, 0.1667, 0.5607], ["Si", 0.1667, 0.5, 0.5169], ["Si", 0.3333, 0.8333, 0.5169], ["Si", 0.1667, 1.0, 0.5169], ["Si", 0.3333, 0.3333, 0.5169], ["Si", 0.5, 0.6667, 0.5169], ["Si", 0.5, 0.1667, 0.5169], ["Si", 0.6667, 0.5, 0.5169], ["Si", 0.8333, 0.8333, 0.5169], ["Si", 0.6667, 1.0, 0.5169], ["Si", 0.8333, 0.3333, 0.5169], ["Si", 0.0, 0.6667, 0.5169], ["Si", 0.0, 0.1667, 0.5169], ["C", 0.1667, 0.6667, 0.5023], ["C", 0.3333, 0.0, 0.5023], ["C", 0.1667, 0.1667, 0.5023], ["C", 0.3333, 0.5, 0.5023], ["C", 0.5, 0.8333, 0.5023], ["C", 0.5, 0.3333, 0.5023], ["C", 0.6667, 0.6667, 0.5023], ["C", 0.8333, 0.0, 0.5023], ["C", 0.6667, 0.1667, 0.5023], ["C", 0.8333, 0.5, 0.5023], ["C", 0.0, 0.8333, 0.5023], ["C", 0.0, 0.3333, 0.5023], ["Si", 0.1667, 0.6667, 0.4587], ["Si", 0.3333, 0.0, 0.4587], ["Si", 0.1667, 0.1667, 0.4587], ["Si", 0.3333, 0.5, 0.4587], ["Si", 0.5, 0.8333, 0.4587], ["Si", 0.5, 0.3333, 0.4587], ["Si", 0.6667, 0.6667, 0.4587], ["Si", 0.8333, 0.0, 0.4587], ["Si", 0.6667, 0.1667, 0.4587], ["Si", 0.8333, 0.5, 0.4587], ["Si", 0.0, 0.8333, 0.4587], ["Si", 0.0, 0.3333, 0.4587], ["C", 1.0, 0.5, 0.4443], ["C", 0.1667, 0.8333, 0.4443], ["C", 0.0, 0.0, 0.4443], ["C", 0.1667, 0.3333, 0.4443], ["C", 0.3333, 0.6667, 0.4443], ["C", 0.3333, 0.1667, 0.4443], ["C", 0.5, 0.5, 0.4443], ["C", 0.6667, 0.8333, 0.4443], ["C", 0.5, 1.0, 0.4443], ["C", 0.6667, 0.3333, 0.4443], ["C", 0.8333, 0.6667, 0.4443], ["C", 0.8333, 0.1667, 0.4443], ["Si", 1.0, 0.5, 0.4005], ["Si", 0.1667, 0.8333, 0.4005], ["Si", 0.0, 0.0, 0.4005], ["Si", 0.1667, 0.3333, 0.4005], ["Si", 0.3333, 0.6667, 0.4005], ["Si", 0.3333, 0.1667, 0.4005], ["Si", 0.5, 0.5, 0.4005], ["Si", 0.6667, 0.8333, 0.4005], ["Si", 0.5, 1.0, 0.4005], ["Si", 0.6667, 0.3333, 0.4005], ["Si", 0.8333, 0.6667, 0.4005], ["Si", 0.8333, 0.1667, 0.4005], ["C", 0.1667, 0.6667, 0.386], ["C", 0.3333, 0.0, 0.386], ["C", 0.1667, 0.1667, 0.386], ["C", 0.3333, 0.5, 0.386], ["C", 0.5, 0.8333, 0.386], ["C", 0.5, 0.3333, 0.386], ["C", 0.6667, 0.6667, 0.386], ["C", 0.8333, 0.0, 0.386], ["C", 0.6667, 0.1667, 0.386], ["C", 0.8333, 0.5, 0.386], ["C", 0.0, 0.8333, 0.386], ["C", 0.0, 0.3333, 0.386], ["H", 0.1667, 0.6667, 0.3612], ["H", 0.3333, 0.0, 0.3612], ["H", 0.1667, 0.1667, 0.3612], ["H", 0.3333, 0.5, 0.3612], ["H", 0.5, 0.8333, 0.3612], ["H", 0.5, 0.3333, 0.3612], ["H", 0.6667, 0.6667, 0.3612], ["H", 0.8333, 0.0, 0.3612], ["H", 0.6667, 0.1667, 0.3612], ["H", 0.8333, 0.5, 0.3612], ["H", 0.0, 0.8333, 0.3612], ["H", 0.0, 0.3333, 0.3612], ["Si", 0.0026, 0.5043, 0.9994], ["Si", 0.1718, 0.8324, 0.9976], ["Si", 0.9992, 0.997, 0.0005], ["Si", 0.1617, 0.3286, 0.9996], ["Si", 0.3364, 0.6637, 0.9998], ["Si", 0.3369, 0.1682, 0.9998], ["Si", 0.4969, 0.4974, 0.0004], ["Si", 0.6671, 0.8337, 0.0013], ["Si", 0.5042, 0.0002, 0.0], ["Si", 0.6717, 0.3346, 0.001], ["Si", 0.8345, 0.6679, 0.9997], ["Si", 0.8347, 0.1708, 0.0006], ["C", 0.1709, 0.6677, 0.0139], ["C", 0.3359, 0.0007, 0.0133], ["C", 0.1668, 0.1643, 0.0139], ["C", 0.3304, 0.495, 0.0145], ["C", 0.5009, 0.8324, 0.0149], ["C", 0.5029, 0.3341, 0.0143], ["C", 0.666, 0.6658, 0.0142], ["C", 0.8346, 0.0009, 0.0145], ["C", 0.6674, 0.1672, 0.0153], ["C", 0.8357, 0.5029, 0.0144], ["C", 0.0032, 0.8326, 0.0138], ["C", 0.0013, 0.3363, 0.0147], ["Si", 0.1676, 0.6671, 0.0577], ["Si", 0.3337, 1.0, 0.0576], ["Si", 0.1666, 0.1661, 0.058], ["Si", 0.3323, 0.4989, 0.0581], ["Si", 0.5, 0.8331, 0.0584], ["Si", 0.5005, 0.3335, 0.0582], ["Si", 0.6665, 0.6664, 0.0582], ["Si", 0.8336, 0.0001, 0.0583], ["Si", 0.6666, 0.1668, 0.0585], ["Si", 0.834, 0.5008, 0.0581], ["Si", 0.0012, 0.8331, 0.0578], ["Si", 0.0005, 0.3343, 0.0581], ["C", 0.1667, 0.5, 0.0726], ["C", 0.3333, 0.8333, 0.0726], ["C", 0.1667, 1.0, 0.0726], ["C", 0.3333, 0.3333, 0.0726], ["C", 0.5, 0.6667, 0.0726], ["C", 0.5, 0.1667, 0.0726], ["C", 0.6667, 0.5, 0.0726], ["C", 0.8333, 0.8333, 0.0726], ["C", 0.6667, 1.0, 0.0726], ["C", 0.8333, 0.3333, 0.0726], ["C", 0.0, 0.6667, 0.0726], ["C", 0.0, 0.1667, 0.0726], ["Si", 0.1667, 0.5, 0.1164], ["Si", 0.3333, 0.8333, 0.1164], ["Si", 0.1667, 1.0, 0.1164], ["Si", 0.3333, 0.3333, 0.1164], ["Si", 0.5, 0.6667, 0.1164], ["Si", 0.5, 0.1667, 0.1164], ["Si", 0.6667, 0.5, 0.1164], ["Si", 0.8333, 0.8333, 0.1164], ["Si", 0.6667, 1.0, 0.1164], ["Si", 0.8333, 0.3333, 0.1164], ["Si", 0.0, 0.6667, 0.1164], ["Si", 0.0, 0.1667, 0.1164], ["C", 0.1667, 0.6667, 0.1309], ["C", 0.3333, 0.0, 0.1309], ["C", 0.1667, 0.1667, 0.1309], ["C", 0.3333, 0.5, 0.1309], ["C", 0.5, 0.8333, 0.1309], ["C", 0.5, 0.3333, 0.1309], ["C", 0.6667, 0.6667, 0.1309], ["C", 0.8333, 0.0, 0.1309], ["C", 0.6667, 0.1667, 0.1309], ["C", 0.8333, 0.5, 0.1309], ["C", 0.0, 0.8333, 0.1309], ["C", 0.0, 0.3333, 0.1309], ["Si", 0.1667, 0.6667, 0.1746], ["Si", 0.3333, 0.0, 0.1746], ["Si", 0.1667, 0.1667, 0.1746], ["Si", 0.3333, 0.5, 0.1746], ["Si", 0.5, 0.8333, 0.1746], ["Si", 0.5, 0.3333, 0.1746], ["Si", 0.6667, 0.6667, 0.1746], ["Si", 0.8333, 0.0, 0.1746], ["Si", 0.6667, 0.1667, 0.1746], ["Si", 0.8333, 0.5, 0.1746], ["Si", 0.0, 0.8333, 0.1746], ["Si", 0.0, 0.3333, 0.1746], ["C", 1.0, 0.5, 0.189], ["C", 0.1667, 0.8333, 0.189], ["C", 0.0, 0.0, 0.189], ["C", 0.1667, 0.3333, 0.189], ["C", 0.3333, 0.6667, 0.189], ["C", 0.3333, 0.1667, 0.189], ["C", 0.5, 0.5, 0.189], ["C", 0.6667, 0.8333, 0.189], ["C", 0.5, 1.0, 0.189], ["C", 0.6667, 0.3333, 0.189], ["C", 0.8333, 0.6667, 0.189], ["C", 0.8333, 0.1667, 0.189], ["Si", 1.0, 0.5, 0.2327], ["Si", 0.1667, 0.8333, 0.2327], ["Si", 0.0, 0.0, 0.2327], ["Si", 0.1667, 0.3333, 0.2327], ["Si", 0.3333, 0.6667, 0.2327], ["Si", 0.3333, 0.1667, 0.2327], ["Si", 0.5, 0.5, 0.2327], ["Si", 0.6667, 0.8333, 0.2327], ["Si", 0.5, 1.0, 0.2327], ["Si", 0.6667, 0.3333, 0.2327], ["Si", 0.8333, 0.6667, 0.2327], ["Si", 0.8333, 0.1667, 0.2327], ["C", 0.1667, 0.6667, 0.2473], ["C", 0.3333, 0.0, 0.2473], ["C", 0.1667, 0.1667, 0.2473], ["C", 0.3333, 0.5, 0.2473], ["C", 0.5, 0.8333, 0.2473], ["C", 0.5, 0.3333, 0.2473], ["C", 0.6667, 0.6667, 0.2473], ["C", 0.8333, 0.0, 0.2473], ["C", 0.6667, 0.1667, 0.2473], ["C", 0.8333, 0.5, 0.2473], ["C", 0.0, 0.8333, 0.2473], ["C", 0.0, 0.3333, 0.2473], ["H", 0.1667, 0.6667, 0.272], ["H", 0.3333, 0.0, 0.272], ["H", 0.1667, 0.1667, 0.272], ["H", 0.3333, 0.5, 0.272], ["H", 0.5, 0.8333, 0.272], ["H", 0.5, 0.3333, 0.272], ["H", 0.6667, 0.6667, 0.272], ["H", 0.8333, 0.0, 0.272], ["H", 0.6667, 0.1667, 0.272], ["H", 0.8333, 0.5, 0.272], ["H", 0.0, 0.8333, 0.272], ["H", 0.0, 0.3333, 0.272], ["Al", 0.5712, 0.7287, 0.8089], ["O", 0.8187, 0.6694, 0.6691], ["O", 0.6411, 0.1393, 0.8007], ["O", 0.1561, 0.8116, 0.6708], ["O", 0.1969, 0.2804, 0.8474], ["Al", 0.7527, 0.5325, 0.6962], ["Hf", 0.2891, 0.5011, 0.7569], ["O", 0.002, 0.5164, 0.9621], ["O", 0.0203, 0.167, 0.9094], ["O", 0.4156, 0.6086, 0.8569], ["O", 0.3612, 0.2354, 0.9032], ["O", 0.5871, 0.2139, 0.9135], ["Hf", 0.4354, 0.8013, 0.8677], ["O", 0.6989, 0.0376, 0.9157], ["O", 0.8419, 0.6957, 0.7772], ["O", 0.8861, 0.1599, 0.7898], ["Hf", 0.2632, 0.7811, 0.8035], ["O", 0.759, 0.771, 0.7235], ["O", 0.4269, 0.2666, 0.8005], ["O", 0.9365, 0.9829, 0.8504], ["O", 0.8599, 0.1804, 0.8485], ["O", 0.667, 0.9907, 0.7277], ["O", 0.6685, 0.3646, 0.6744], ["O", 0.1431, 0.3067, 0.9618], ["O", 0.5041, 0.6073, 0.776], ["Al", 0.9212, 0.7874, 0.7413], ["O", 0.3332, 0.8469, 0.7241], ["O", 0.5264, 0.5348, 0.9079], ["O", 0.3634, 0.9182, 0.9018], ["O", 0.0399, 0.6889, 0.8083], ["O", 0.6126, 0.4848, 0.7246], ["Al", 0.4296, 0.1038, 0.892], ["Hf", 0.3596, 0.4133, 0.8726], ["Hf", 0.0154, 0.3406, 0.695], ["O", 0.4533, 0.7994, 0.8157], ["Al", 0.2708, 0.1222, 0.7858], ["O", 0.1056, 0.8346, 0.7375], ["Hf", 0.168, 0.1259, 0.9311], ["O", 0.2471, 0.4459, 0.9115], ["O", 0.3047, 0.9685, 0.7841], ["Al", 0.1877, 0.8298, 0.9199], ["O", 0.496, 0.9939, 0.6704], ["Al", 0.8722, 0.5501, 0.7902], ["O", 0.9366, 0.2027, 0.7306], ["O", 0.3408, 0.1827, 0.9617], ["Al", 0.8267, 0.8279, 0.9438], ["O", 0.6741, 0.836, 0.9619], ["O", 0.5498, 0.4201, 0.8584], ["Al", 0.2872, 0.9642, 0.743], ["Al", 0.0102, 0.1334, 0.7656], ["Al", 0.9205, 0.5214, 0.9269], ["O", 0.5223, 0.9981, 0.9626], ["Al", 0.0619, 0.3367, 0.9276], ["O", 0.9673, 0.9854, 0.7405], ["Hf", 0.7091, 0.6288, 0.8761], ["O", 0.3425, 0.6659, 0.6706], ["O", 0.7366, 0.895, 0.8003], ["O", 0.8343, 0.184, 0.9638], ["O", 0.7949, 0.4613, 0.8263], ["Al", 0.599, 0.6332, 0.7394], ["O", 0.351, 0.1786, 0.6734], ["Hf", 0.8395, 0.9822, 0.7054], ["Hf", 0.8365, 0.0321, 0.8823], ["Hf", 0.047, 0.2899, 0.8239], ["O", 0.0815, 0.0455, 0.7943], ["Hf", 0.4478, 0.2778, 0.7127], ["O", 0.0628, 0.6545, 0.9032], ["O", 0.3571, 0.6612, 0.9626], ["O", 0.7609, 0.5131, 0.9099], ["O", 0.7882, 0.8226, 0.9042], ["O", 0.6658, 0.856, 0.6719], ["Hf", 0.8942, 0.8445, 0.8181], ["O", 0.5632, 0.1921, 0.7339], ["O", 0.8487, 0.1698, 0.6719], ["O", 0.1796, 0.8305, 0.9603], ["O", 0.9991, 0.5016, 0.672], ["O", 0.9866, 0.9845, 0.9614], ["O", 0.1611, 0.517, 0.7196], ["O", 0.0724, 0.4714, 0.8378], ["Hf", 0.1165, 0.6891, 0.7072], ["O", 0.6416, 0.9412, 0.856], ["Hf", 0.726, 0.1963, 0.7573], ["O", 0.9105, 0.7234, 0.8572], ["Al", 0.7303, 0.2039, 0.934], ["O", 0.4604, 0.6566, 0.7206], ["O", 0.1827, 0.3616, 0.6702], ["Hf", 0.5016, 0.8598, 0.7007], ["O", 0.1336, 0.9559, 0.9104], ["O", 0.8354, 0.4031, 0.766], ["O", 0.4761, 0.7505, 0.9115], ["O", 0.487, 0.4904, 0.9621], ["O", 0.6805, 0.3381, 0.9627], ["Al", 0.354, 0.5152, 0.691], ["Al", 0.7327, 0.0503, 0.819], ["O", 0.4855, 0.4972, 0.67], ["Hf", 0.5803, 0.2835, 0.827], ["O", 0.6824, 0.691, 0.8337], ["Al", 0.4088, 0.5788, 0.9327], ["O", 0.2346, 0.7638, 0.8507], ["O", 0.9085, 0.6141, 0.72], ["O", 0.2951, 0.1337, 0.7434], ["O", 0.9044, 0.3497, 0.9158], ["O", 0.2285, 0.6292, 0.7749], ["O", 0.4716, 0.1163, 0.8536], ["Al", 0.5646, 0.8938, 0.938], ["O", 0.3253, 0.3844, 0.722], ["Hf", 0.018, 0.6114, 0.8538], ["Hf", 0.5559, 0.3761, 0.9304], ["O", 0.8317, 0.6817, 0.9616], ["O", 0.1565, 0.3164, 0.7788], ["O", 0.9816, 0.0033, 0.6723]]}, "structure_after_r2scan": {"lattice_angstrom": [[9.228, 5.328, 0.0], [-9.228, 5.328, 0.0], [0.0, 0.0, 43.273]], "sites_fractional": [["Si", 0.9994, 0.503, 0.6331], ["Si", 0.1648, 0.8319, 0.6339], ["Si", 0.9979, 0.0003, 0.6348], ["Si", 0.1698, 0.3369, 0.6314], ["Si", 0.3347, 0.6687, 0.6322], ["Si", 0.3361, 0.1688, 0.6356], ["Si", 0.4986, 0.5005, 0.6332], ["Si", 0.667, 0.8362, 0.6338], ["Si", 0.4988, 0.0006, 0.6335], ["Si", 0.6677, 0.3394, 0.6363], ["Si", 0.8309, 0.6684, 0.6331], ["Si", 0.8328, 0.1654, 0.6334], ["C", 0.1669, 0.667, 0.6188], ["C", 0.3319, 0.001, 0.6199], ["C", 0.1676, 0.1674, 0.6204], ["C", 0.334, 0.5023, 0.6177], ["C", 0.5006, 0.8351, 0.6186], ["C", 0.501, 0.3344, 0.6197], ["C", 0.6646, 0.6687, 0.619], ["C", 0.8331, 0.0008, 0.6188], ["C", 0.6672, 0.1706, 0.6208], ["C", 0.8332, 0.5013, 0.6192], ["C", 0.9998, 0.8353, 0.6195], ["C", 0.9996, 0.3345, 0.6192], ["Si", 0.1665, 0.6666, 0.5751], ["Si", 0.3328, 0.0003, 0.5758], ["Si", 0.167, 0.1662, 0.5758], ["Si", 0.3337, 0.5006, 0.5746], ["Si", 0.5003, 0.8334, 0.5751], ["Si", 0.5005, 0.3332, 0.5758], ["Si", 0.666, 0.6671, 0.5754], ["Si", 0.833, 0.9997, 0.5753], ["Si", 0.6667, 0.1678, 0.576], ["Si", 0.8329, 0.4997, 0.5755], ["Si", 1.0, 0.8339, 0.5756], ["Si", 0.9996, 0.3335, 0.5751], ["C", 0.1667, 0.5, 0.5607], ["C", 0.3333, 0.8333, 0.5607], ["C", 0.1667, 1.0, 0.5607], ["C", 0.3333, 0.3333, 0.5607], ["C", 0.5, 0.6667, 0.5607], ["C", 0.5, 0.1667, 0.5607], ["C", 0.6667, 0.5, 0.5607], ["C", 0.8333, 0.8333, 0.5607], ["C", 0.6667, 1.0, 0.5607], ["C", 0.8333, 0.3333, 0.5607], ["C", 0.0, 0.6667, 0.5607], ["C", 0.0, 0.1667, 0.5607], ["Si", 0.1667, 0.5, 0.5169], ["Si", 0.3333, 0.8333, 0.5169], ["Si", 0.1667, 1.0, 0.5169], ["Si", 0.3333, 0.3333, 0.5169], ["Si", 0.5, 0.6667, 0.5169], ["Si", 0.5, 0.1667, 0.5169], ["Si", 0.6667, 0.5, 0.5169], ["Si", 0.8333, 0.8333, 0.5169], ["Si", 0.6667, 1.0, 0.5169], ["Si", 0.8333, 0.3333, 0.5169], ["Si", 0.0, 0.6667, 0.5169], ["Si", 0.0, 0.1667, 0.5169], ["C", 0.1667, 0.6667, 0.5023], ["C", 0.3333, 0.0, 0.5023], ["C", 0.1667, 0.1667, 0.5023], ["C", 0.3333, 0.5, 0.5023], ["C", 0.5, 0.8333, 0.5023], ["C", 0.5, 0.3333, 0.5023], ["C", 0.6667, 0.6667, 0.5023], ["C", 0.8333, 0.0, 0.5023], ["C", 0.6667, 0.1667, 0.5023], ["C", 0.8333, 0.5, 0.5023], ["C", 0.0, 0.8333, 0.5023], ["C", 0.0, 0.3333, 0.5023], ["Si", 0.1667, 0.6667, 0.4587], ["Si", 0.3333, 0.0, 0.4587], ["Si", 0.1667, 0.1667, 0.4587], ["Si", 0.3333, 0.5, 0.4587], ["Si", 0.5, 0.8333, 0.4587], ["Si", 0.5, 0.3333, 0.4587], ["Si", 0.6667, 0.6667, 0.4587], ["Si", 0.8333, 0.0, 0.4587], ["Si", 0.6667, 0.1667, 0.4587], ["Si", 0.8333, 0.5, 0.4587], ["Si", 0.0, 0.8333, 0.4587], ["Si", 0.0, 0.3333, 0.4587], ["C", 1.0, 0.5, 0.4443], ["C", 0.1667, 0.8333, 0.4443], ["C", 0.0, 0.0, 0.4443], ["C", 0.1667, 0.3333, 0.4443], ["C", 0.3333, 0.6667, 0.4443], ["C", 0.3333, 0.1667, 0.4443], ["C", 0.5, 0.5, 0.4443], ["C", 0.6667, 0.8333, 0.4443], ["C", 0.5, 1.0, 0.4443], ["C", 0.6667, 0.3333, 0.4443], ["C", 0.8333, 0.6667, 0.4443], ["C", 0.8333, 0.1667, 0.4443], ["Si", 1.0, 0.5, 0.4005], ["Si", 0.1667, 0.8333, 0.4005], ["Si", 0.0, 0.0, 0.4005], ["Si", 0.1667, 0.3333, 0.4005], ["Si", 0.3333, 0.6667, 0.4005], ["Si", 0.3333, 0.1667, 0.4005], ["Si", 0.5, 0.5, 0.4005], ["Si", 0.6667, 0.8333, 0.4005], ["Si", 0.5, 1.0, 0.4005], ["Si", 0.6667, 0.3333, 0.4005], ["Si", 0.8333, 0.6667, 0.4005], ["Si", 0.8333, 0.1667, 0.4005], ["C", 0.1667, 0.6667, 0.386], ["C", 0.3333, 0.0, 0.386], ["C", 0.1667, 0.1667, 0.386], ["C", 0.3333, 0.5, 0.386], ["C", 0.5, 0.8333, 0.386], ["C", 0.5, 0.3333, 0.386], ["C", 0.6667, 0.6667, 0.386], ["C", 0.8333, 0.0, 0.386], ["C", 0.6667, 0.1667, 0.386], ["C", 0.8333, 0.5, 0.386], ["C", 0.0, 0.8333, 0.386], ["C", 0.0, 0.3333, 0.386], ["H", 0.1667, 0.6667, 0.3612], ["H", 0.3333, 0.0, 0.3612], ["H", 0.1667, 0.1667, 0.3612], ["H", 0.3333, 0.5, 0.3612], ["H", 0.5, 0.8333, 0.3612], ["H", 0.5, 0.3333, 0.3612], ["H", 0.6667, 0.6667, 0.3612], ["H", 0.8333, 0.0, 0.3612], ["H", 0.6667, 0.1667, 0.3612], ["H", 0.8333, 0.5, 0.3612], ["H", 0.0, 0.8333, 0.3612], ["H", 0.0, 0.3333, 0.3612], ["Si", 0.0007, 0.4977, 0.999], ["Si", 0.1663, 0.829, 0.9975], ["Si", 0.9994, 0.9957, 0.9993], ["Si", 0.1596, 0.3255, 0.0004], ["Si", 0.3378, 0.6659, 0.9983], ["Si", 0.3331, 0.1677, 0.9993], ["Si", 0.4974, 0.4966, 1.0], ["Si", 0.6653, 0.8313, 0.0], ["Si", 0.5023, 0.9993, 0.0002], ["Si", 0.6682, 0.3316, 0.001], ["Si", 0.8326, 0.6669, 0.9992], ["Si", 0.8312, 0.1648, 0.0019], ["C", 0.169, 0.6645, 0.0128], ["C", 0.3331, 0.9989, 0.0126], ["C", 0.165, 0.1626, 0.0143], ["C", 0.3298, 0.4956, 0.0133], ["C", 0.4999, 0.8319, 0.0144], ["C", 0.5008, 0.3323, 0.0142], ["C", 0.6644, 0.664, 0.0142], ["C", 0.8336, 0.9979, 0.0142], ["C", 0.6657, 0.1651, 0.0156], ["C", 0.8349, 0.5007, 0.0135], ["C", 0.0011, 0.8311, 0.0138], ["C", 0.9985, 0.3321, 0.0151], ["Si", 0.1672, 0.6662, 0.0573], ["Si", 0.3329, 0.9997, 0.0573], ["Si", 0.166, 0.1653, 0.0581], ["Si", 0.3323, 0.4993, 0.0577], ["Si", 0.4998, 0.8328, 0.0581], ["Si", 0.5001, 0.3331, 0.0581], ["Si", 0.6662, 0.6662, 0.058], ["Si", 0.8334, 0.9993, 0.0581], ["Si", 0.6662, 0.1663, 0.0587], ["Si", 0.834, 0.5007, 0.0577], ["Si", 0.0005, 0.833, 0.0576], ["Si", 1.0, 0.3336, 0.0584], ["C", 0.1667, 0.5, 0.0726], ["C", 0.3333, 0.8333, 0.0726], ["C", 0.1667, 1.0, 0.0726], ["C", 0.3333, 0.3333, 0.0726], ["C", 0.5, 0.6667, 0.0726], ["C", 0.5, 0.1667, 0.0726], ["C", 0.6667, 0.5, 0.0726], ["C", 0.8333, 0.8333, 0.0726], ["C", 0.6667, 1.0, 0.0726], ["C", 0.8333, 0.3333, 0.0726], ["C", 0.0, 0.6667, 0.0726], ["C", 0.0, 0.1667, 0.0726], ["Si", 0.1667, 0.5, 0.1164], ["Si", 0.3333, 0.8333, 0.1164], ["Si", 0.1667, 1.0, 0.1164], ["Si", 0.3333, 0.3333, 0.1164], ["Si", 0.5, 0.6667, 0.1164], ["Si", 0.5, 0.1667, 0.1164], ["Si", 0.6667, 0.5, 0.1164], ["Si", 0.8333, 0.8333, 0.1164], ["Si", 0.6667, 1.0, 0.1164], ["Si", 0.8333, 0.3333, 0.1164], ["Si", 0.0, 0.6667, 0.1164], ["Si", 0.0, 0.1667, 0.1164], ["C", 0.1667, 0.6667, 0.1309], ["C", 0.3333, 0.0, 0.1309], ["C", 0.1667, 0.1667, 0.1309], ["C", 0.3333, 0.5, 0.1309], ["C", 0.5, 0.8333, 0.1309], ["C", 0.5, 0.3333, 0.1309], ["C", 0.6667, 0.6667, 0.1309], ["C", 0.8333, 0.0, 0.1309], ["C", 0.6667, 0.1667, 0.1309], ["C", 0.8333, 0.5, 0.1309], ["C", 0.0, 0.8333, 0.1309], ["C", 0.0, 0.3333, 0.1309], ["Si", 0.1667, 0.6667, 0.1746], ["Si", 0.3333, 0.0, 0.1746], ["Si", 0.1667, 0.1667, 0.1746], ["Si", 0.3333, 0.5, 0.1746], ["Si", 0.5, 0.8333, 0.1746], ["Si", 0.5, 0.3333, 0.1746], ["Si", 0.6667, 0.6667, 0.1746], ["Si", 0.8333, 0.0, 0.1746], ["Si", 0.6667, 0.1667, 0.1746], ["Si", 0.8333, 0.5, 0.1746], ["Si", 0.0, 0.8333, 0.1746], ["Si", 0.0, 0.3333, 0.1746], ["C", 1.0, 0.5, 0.189], ["C", 0.1667, 0.8333, 0.189], ["C", 0.0, 0.0, 0.189], ["C", 0.1667, 0.3333, 0.189], ["C", 0.3333, 0.6667, 0.189], ["C", 0.3333, 0.1667, 0.189], ["C", 0.5, 0.5, 0.189], ["C", 0.6667, 0.8333, 0.189], ["C", 0.5, 1.0, 0.189], ["C", 0.6667, 0.3333, 0.189], ["C", 0.8333, 0.6667, 0.189], ["C", 0.8333, 0.1667, 0.189], ["Si", 1.0, 0.5, 0.2327], ["Si", 0.1667, 0.8333, 0.2327], ["Si", 0.0, 0.0, 0.2327], ["Si", 0.1667, 0.3333, 0.2327], ["Si", 0.3333, 0.6667, 0.2327], ["Si", 0.3333, 0.1667, 0.2327], ["Si", 0.5, 0.5, 0.2327], ["Si", 0.6667, 0.8333, 0.2327], ["Si", 0.5, 1.0, 0.2327], ["Si", 0.6667, 0.3333, 0.2327], ["Si", 0.8333, 0.6667, 0.2327], ["Si", 0.8333, 0.1667, 0.2327], ["C", 0.1667, 0.6667, 0.2473], ["C", 0.3333, 0.0, 0.2473], ["C", 0.1667, 0.1667, 0.2473], ["C", 0.3333, 0.5, 0.2473], ["C", 0.5, 0.8333, 0.2473], ["C", 0.5, 0.3333, 0.2473], ["C", 0.6667, 0.6667, 0.2473], ["C", 0.8333, 0.0, 0.2473], ["C", 0.6667, 0.1667, 0.2473], ["C", 0.8333, 0.5, 0.2473], ["C", 0.0, 0.8333, 0.2473], ["C", 0.0, 0.3333, 0.2473], ["H", 0.1667, 0.6667, 0.272], ["H", 0.3333, 0.0, 0.272], ["H", 0.1667, 0.1667, 0.272], ["H", 0.3333, 0.5, 0.272], ["H", 0.5, 0.8333, 0.272], ["H", 0.5, 0.3333, 0.272], ["H", 0.6667, 0.6667, 0.272], ["H", 0.8333, 0.0, 0.272], ["H", 0.6667, 0.1667, 0.272], ["H", 0.8333, 0.5, 0.272], ["H", 0.0, 0.8333, 0.272], ["H", 0.0, 0.3333, 0.272], ["Al", 0.5508, 0.7034, 0.8127], ["O", 0.8181, 0.662, 0.6699], ["O", 0.6215, 0.1147, 0.8019], ["O", 0.1576, 0.8109, 0.6712], ["O", 0.1994, 0.2588, 0.8498], ["Al", 0.7547, 0.5269, 0.6973], ["Hf", 0.285, 0.4892, 0.7581], ["O", 0.9969, 0.4813, 0.9608], ["O", 0.9932, 0.1552, 0.9125], ["O", 0.4162, 0.5983, 0.8499], ["O", 0.3659, 0.2441, 0.9017], ["O", 0.5528, 0.1863, 0.9153], ["Hf", 0.4235, 0.7847, 0.8661], ["O", 0.6692, 0.0105, 0.9162], ["O", 0.8536, 0.6889, 0.7793], ["O", 0.8699, 0.14, 0.7891], ["Hf", 0.2567, 0.772, 0.8023], ["O", 0.7601, 0.7571, 0.7244], ["O", 0.4213, 0.2504, 0.8028], ["O", 0.9273, 0.9891, 0.8492], ["O", 0.8369, 0.163, 0.8489], ["O", 0.6727, 0.9892, 0.728], ["O", 0.6717, 0.3603, 0.6748], ["O", 0.129, 0.2966, 0.9627], ["O", 0.4986, 0.5905, 0.7772], ["Al", 0.928, 0.7791, 0.7424], ["O", 0.3365, 0.8407, 0.7242], ["O", 0.5407, 0.5356, 0.9066], ["O", 0.3636, 0.8877, 0.9069], ["O", 0.0367, 0.6359, 0.8059], ["O", 0.6096, 0.4711, 0.7255], ["Al", 0.3862, 0.0748, 0.895], ["Hf", 0.3664, 0.4087, 0.8711], ["Hf", 0.0131, 0.3356, 0.695], ["O", 0.4467, 0.7962, 0.8149], ["Al", 0.2616, 0.1133, 0.7868], ["O", 0.1165, 0.8387, 0.7367], ["Hf", 0.1807, 0.1639, 0.9282], ["O", 0.2661, 0.4117, 0.9128], ["O", 0.294, 0.9603, 0.7846], ["Al", 0.1766, 0.8173, 0.9203], ["O", 0.4976, 0.9896, 0.6708], ["Al", 0.8596, 0.5238, 0.7893], ["O", 0.953, 0.1928, 0.7294], ["O", 0.3313, 0.188, 0.9615], ["Al", 0.824, 0.829, 0.9441], ["O", 0.6713, 0.8308, 0.9616], ["O", 0.556, 0.4106, 0.8586], ["Al", 0.3088, 0.9764, 0.7425], ["Al", 0.005, 0.1269, 0.7654], ["Al", 0.9128, 0.4996, 0.9259], ["O", 0.5258, 0.0035, 0.9625], ["Al", 0.9818, 0.2831, 0.9393], ["O", 0.9621, 0.9708, 0.7426], ["Hf", 0.7215, 0.624, 0.8766], ["O", 0.343, 0.6656, 0.6709], ["O", 0.7184, 0.8721, 0.8012], ["O", 0.8276, 0.1741, 0.9641], ["O", 0.7877, 0.4365, 0.826], ["Al", 0.5966, 0.6231, 0.7402], ["O", 0.3464, 0.1748, 0.6736], ["Hf", 0.8444, 0.9731, 0.706], ["Hf", 0.8166, 0.02, 0.884], ["Hf", 0.0346, 0.2467, 0.8272], ["O", 0.0742, 0.044, 0.7965], ["Hf", 0.4335, 0.2706, 0.7134], ["O", 0.0526, 0.642, 0.9037], ["O", 0.3704, 0.6772, 0.9603], ["O", 0.7591, 0.4984, 0.9095], ["O", 0.8004, 0.8215, 0.9035], ["O", 0.6682, 0.8517, 0.6723], ["Hf", 0.8832, 0.8381, 0.8184], ["O", 0.5144, 0.1379, 0.7362], ["O", 0.8496, 0.1678, 0.6718], ["O", 0.1646, 0.817, 0.9603], ["O", 0.0007, 0.4999, 0.6721], ["O", 0.9906, 0.9846, 0.9604], ["O", 0.1679, 0.5105, 0.7188], ["O", 0.0653, 0.4318, 0.8421], ["Hf", 0.1247, 0.6905, 0.7075], ["O", 0.6297, 0.9199, 0.856], ["Hf", 0.6985, 0.1659, 0.759], ["O", 0.9177, 0.715, 0.8539], ["Al", 0.6854, 0.167, 0.9368], ["O", 0.4634, 0.6523, 0.721], ["O", 0.1802, 0.3591, 0.6702], ["Hf", 0.5045, 0.856, 0.7008], ["O", 0.1895, 0.9862, 0.909], ["O", 0.8053, 0.3747, 0.7636], ["O", 0.467, 0.7226, 0.9077], ["O", 0.4886, 0.4883, 0.9616], ["O", 0.6703, 0.3237, 0.9628], ["Al", 0.3483, 0.5134, 0.6918], ["Al", 0.7183, 0.0289, 0.8194], ["O", 0.4797, 0.4934, 0.6706], ["Hf", 0.5663, 0.2582, 0.8304], ["O", 0.6814, 0.6822, 0.8356], ["Al", 0.4149, 0.5661, 0.9319], ["O", 0.222, 0.7419, 0.8498], ["O", 0.9129, 0.6089, 0.7212], ["O", 0.2815, 0.1331, 0.7449], ["O", 0.8625, 0.3173, 0.9165], ["O", 0.2407, 0.6332, 0.7721], ["O", 0.4455, 0.0894, 0.8567], ["Al", 0.5044, 0.8656, 0.9346], ["O", 0.3224, 0.3793, 0.7222], ["Hf", 0.0084, 0.5788, 0.8512], ["Hf", 0.5545, 0.369, 0.9292], ["O", 0.8294, 0.6802, 0.9613], ["O", 0.1471, 0.308, 0.781], ["O", 0.9836, 0.9994, 0.6724]]}, "definitions": "The barrier for holes is the channel's valence edge less the insulator's, and that for electrons is the insulator's conduction edge less the channel's. By our own rule, the glass's valence edge passes over one filled level for every 20 anions, which in oxides usually puts it 0.2 to 0.7 eV under the highest, and with nitrogen can put it further. Its conduction edge passes over up to as many empty levels that are spread over fewer than ten atoms.", "run_times": ["r²SCAN and HSE06 on the channel's crystal (8 atoms): 8 s on 16 vCPUs (Intel Xeon).", "melt, quench and vibrations of the glass with PET-MAD, 6 runs (110 atoms): 1,183 to 3,055 s each on 4 vCPUs (AMD EPYC, Intel Xeon).", "r²SCAN relaxation of the glass in the DFT code, 6 runs (110 atoms): 103 to 421 s each on 16 vCPUs (AMD EPYC, Intel Xeon).", "levels of the glass in the DFT code, once with HSE06 and twice with dielectric-dependent PBE0, 6 runs (110 atoms): 289 to 497 s each on 16 vCPUs (AMD EPYC).", "melt and quench of the insulator on the channel with PET-MAD, 10 runs (279 atoms): 923 to 3,108 s each on 16 vCPUs (AMD EPYC, Intel Xeon).", "r²SCAN relaxation of the stack in the DFT code, 10 runs (375 atoms): 205 to 587 s each on 16 vCPUs (AMD EPYC, Intel Xeon)."]}